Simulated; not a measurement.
{"formula": "Sr2ZnSbAs", "space_group": "Cmc2_1", "property": "effective masses", "method": {"name": "r²SCAN+rVV10 without spin–orbit coupling or phonons, as the bare bands' conductivity masses, averaged over each edge's carriers at 300 K", "program": "The DFT code and BoltzTraP2 26.3.1", "known_error": "In our tests against HSE06 with spin–orbit coupling, r²SCAN's mean masses were 8% off for the electrons of 12 semiconductors and 13% off for the holes of nine, which were mostly too light."}, "notes": ["A carrier's mass is the harmonic mean over directions.", "The distance to the next band is the least at one k-point, among the states within 0.1 eV of the edge.", "Spin–orbit coupling on its heavy atoms can change the masses markedly."], "caution": "The crystal's structure or ground state is in some doubt; see the notes after the results.", "structure": {"cell": {"a": 4.46, "b": 16.571, "c": 7.904}, "sites": [["Sr", "4a", 0, 0.0339, 0], ["Sr", "4a", 0, 0.2193, 0.3568], ["Zn", "4a", 0, 0.409, 0.1536], ["Sb", "4a", 0, 0.429, 0.7935], ["As", "4a", 0, 0.1625, 0.728]], "relaxed_in": "r²SCAN+rVV10", "starting_structure": "a calculated one from the Open Quantum Materials Database"}, "values": {"electron_mass_mₑ": 0.17, "electron_masses_by_direction_mₑ": {"along b": 0.15, "along c": 0.17, "along a": 0.18}, "electron_density_of_states_mass_mₑ": 0.15, "effective_density_of_conduction_states_at_300_K_per_cm3": 1.5e+18, "conduction_bottom_at": "Γ", "distance_to_the_next_conduction_band_eV": 0.64, "hole_mass_mₑ": 0.4, "hole_masses_by_direction_mₑ": {"along a": 0.17, "along c": 1.2, "along b": 1.3}, "hole_density_of_states_mass_mₑ": 0.6, "effective_density_of_valence_states_at_300_K_per_cm3": 1.2e+19, "valence_top_at": "Γ", "distance_to_the_next_valence_band_eV": 0.14}, "ground_state": {"method": "r²SCAN+rVV10", "program": "dft", "energy_above_hull_meV_per_atom": 23, "magnetic_order": "none"}, "notes_on_the_results": {"notes": ["The remaining notes are on the crystal's structure and ground state.", "In r²SCAN+rVV10, a gap as narrow as this crystal's is often half the real one, or less."]}, "run_times": {"this_property": ["r²SCAN+rVV10 single point with band energies, 6 runs (10 atoms, 80 k-points): from 10 s (bands at 45 k-points) to 35 s (bands at 320 k-points) on 16 vCPUs (AMD EPYC), summing to 2.2 min.", "BoltzTraP2, band interpolation and Boltzmann transport (10 atoms, 5 bands, 570 irreducible k-points): 19 s on 4 vCPUs (AMD EPYC).", "Together these used 36 vCPU-minutes."]}}